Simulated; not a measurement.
{"formula": "Nb5Si2Sb", "space_group": "I4/mcm", "property": "Bader charges", "method": {"name": "r²SCAN, with Bader's analysis of the density", "program": "our DFT code", "known_error": "In our tests on over 100 crystals, our DFT code's and VASP's mean charges of an element differed by 0.01 e in the median, and by about 0.3 e at most, in perchlorates, where our DFT code's match a calculation with all the electrons."}, "notes": ["A Bader charge is not an oxidation state: in a salt it's usually smaller, and in an alloy it also counts how the atoms share the space.", "Our own script averages the atoms' charges, and gives any maximum of the density on a bond between two like atoms of a non-metal or metalloid to those atoms.", "Electrons between the atoms, as in an electride, count as an atom's unless the density has a maximum there.", "The values leave out spin–orbit coupling."], "values": {"mean_charges_e": {"Nb": 0.74, "Si": -1.2, "Sb": -1.29}, "mean_basin_volumes_Å3": {"Nb": 15.9, "Si": 16.7, "Sb": 23.9}}, "structure": {"cell": {"a": 6.731, "c": 12.103}, "sites": [["Nb", "4c", 0, 0, 0], ["Nb", "16l", 0.1625, 0.6625, 0.1423], ["Si", "8h", 0.3696, 0.8696, 0], ["Sb", "4a", 0, 0, 0.25]], "relaxed_in": "r²SCAN", "starting_structure": "a calculated one from the Alexandria database"}, "ground_state": {"method": "r²SCAN", "program": "our DFT code", "energy_above_hull_meV_per_atom": 16, "magnetic_order": "none"}, "run_times": {"this_property": ["Our DFT code, r²SCAN single point with Bader charges (16 atoms, 392 k-points): 11 s on 16 vCPUs (AMD EPYC)."]}}